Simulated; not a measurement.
{"formula": "Ta2Co3Ru", "space_group": "P6_3/mmc", "property": "altermagnetism and spin splitting", "method": {"name": "r²SCAN", "program": "dft", "known_error": "Its classing of a given order agreed with a second analysis for all 137 antiferromagnets in our tests, so it is as sure as the calculated order and structure."}, "notes": ["In the calculated order, spins are parallel out to 2.32 Å, and opposed in 2/3 of the Co–Co pairs at 2.46 Å. The real crystal's pattern can be another.", "The values leave out spin–orbit coupling.", "The remaining notes are on the crystal's structure and ground state.", "r²SCAN puts the magnetic metals Cr, Fe and Co too low in energy beside many of their compounds, so one that has been made can seem unstable, most of all where that element is among its competing phases.", "r²SCAN can give a metal moments that are too large, or that the real one lacks, and can choose the wrong order."], "caution": "The crystal's structure or ground state is in some doubt; see the notes after the results.", "structure": {"cell": {"a": 4.776, "c": 8.097}, "sites": [["Ta", "4f", "1/3", "2/3", 0.0729], ["Co", "6h", 0.8283, 0.6566, 0.25], ["Ru", "2a", 0, 0, 0]], "relaxed_in": "r²SCAN", "starting_structure": "a calculated one, made by putting other elements into a structure from the Materials Project or the Crystallography Open Database and relaxing it with the learned potential PET-OMat"}, "values": {"is_altermagnet": false, "largest_spin_moment_within_a_sphere_μB": 1.51, "best_other_order_less_best_altermagnet_meV_per_magnetic_atom": -62}, "ground_state": {"method": "r²SCAN", "program": "dft", "energy_above_hull_meV_per_atom": 74, "magnetic_order": "antiferromagnetic"}, "notes_on_the_results": {"notes": ["It isn't an altermagnet, since a translation takes one spin's atoms to the other's, which makes the two spins' bands the same at every k-point. Of the orders that were searched, the best altermagnet lies 62 meV per Co higher. That compares the best order of each sort on the structure and k-points of the search's rougher runs, and so leaves out what each gains by relaxing.", "The remaining notes are on the crystal's structure and ground state.", "In its magnetic order, a distortion strains the crystal by up to 0.3%, which is averaged out in the structure that is given."]}}